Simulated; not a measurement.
{"step": "Si3H8* → SiH3SiHSiH3* + H*", "covered_by": "Me-amd*, 4 in the cell, or 2.7 a nm²", "abbreviations": {"Me-amd": "N,N'-dimethylacetamidinate, C4H9N2"}, "face": "CoSi₂(111)", "about": "Part of a network of reactions for the thermal atomic layer deposition of CoSi2 on itself. The slab was cut from the crystal at rev-vdW-DF2's lattice (a = 5.349 Å), and is 10.7 Å thick, with its lowest 50% of atoms held and Si outermost. In rev-vdW-DF2 it had the lowest surface energy of 18 endings of 9 low-index faces that aren't polar, each in its smallest cell, at chemical potentials midway between those of the film's equilibria with its two neighbouring solids. In rev-vdW-DF2's tests of this slab with Cl, CO and an adatom, a finer k-mesh than the energies' moved an energy of adsorption by up to 0.02 eV (1.6%), a wider cell (where the site was the same) by 0.01 eV (1.2%), and more held layers by 0.09 eV (7.5%), where the percentages are of those energies' mean size.", "method": "Plane-wave PAW DFT in our DFT code. rev-vdW-DF2 made the structures and vibrations, from starts that learned potentials proposed, and r²SCAN+rVV10, optB88-vdW and RPBE are single points on those structures. optB88-vdW is close kin to rev-vdW-DF2, so their agreement shows little. RPBE has no dispersion, so it binds large fragments too weakly, to the slab and to each other. A star marks what is adsorbed. Energies are electronic, with no zero-point energy unless they say so. PET-MAD ran with D3 dispersion. The slab is Co48Si96, with its lowest 72 atoms held, in a cell of 1.49 nm² by 32.5 Å, with a dipole correction. Its k-mesh is 2×2 shifted for structures and 3×3 shifted for energies, which are extrapolated from a Gaussian smearing of 0.2 eV. Each energy had a search for lower electronic states. rev-vdW-DF2's also tested for a magnet, and the other methods have spin only where it found one. In a bond or a structure the slab's atoms are marked (s) and the layer's (l), and z is from the slab's highest atom under the layer alone. Atoms count as bonded within 1.22 times the sum of their covalent radii plus 0.1 Å, and hollows of different stacking aren't told apart. Wavenumbers are with the slab held still, so by the reduced mass the stretch of a bond to one of its atoms is too low, by up to about half where that atom is much the lighter. The layer is held still too, so the stretch of a heavy atom's bond to one of its light atoms can be several times too low. The layer's copies are spectators, and whatever the equation names is added to them. Every structure has that same count, which stay whole on the slab but are arranged anew, and its energy is taken against the layer alone, as its own search arranged it, which needn't be the lowest way. What is added can squeeze the spectators into the rest of a small cell, which can cost more than on a wide face at this coverage. Only a metal atom that is added, bare or in a complex, may bond to spectators, and not if one of its ligands is their like. Any other bond to one counts as another species, and so as another step. Whether such a layer would form, or last at a process's temperature, isn't tested here. Each reactant and product is at its lowest found, in a cell of its own with the whole layer. But Si3H8* was sought by landing the free molecule, so a lower form may lie behind a barrier. A path may pass through such a form, and the values still count from the given one.", "the_layer_alone_in_rev-vdW-DF2": {"copies_by_their_bonds": {"N to 1 Co; N to 1 Si": 3, "N to 1 Co and 1 Si; N to 1 Si": 1}}, "search": "The learned potential PET-MAD began 18 scans and 40 guesses with the bonds half made, tried tops in 112 further arrangements of the spectators, and refined the lowest. DFT tried 3 of its lowest paths, and a lower one may exist. Moves between sites, of the spectators too, are taken to be faster than the step.", "known_errors": ["Against 15 barriers of small molecules on Ru, Rh, Ir and NiAl, derived from measurements (three are those of functionals that match molecular beams, one of them RPBE), the mean absolute error was 0.41 eV (46% of the mean size) in rev-vdW-DF2, 0.50 (55%) in r²SCAN+rVV10, 0.35 (39%) in optB88-vdW and 0.16 (18%) in RPBE. On average rev-vdW-DF2 put the 7 from the gas 0.56 eV (77%) too low, the 5 splittings on the surface 0.29 eV (31%) too low and the 3 recombinations 0.28 eV (22%) too high. In rev-vdW-DF2, 29 differences between them of over 0.2 eV (0.87 on average) were 58% off, and 86% had the right sign. So rev-vdW-DF2 missed our pass mark (0.2 eV and 25%, with differences under 50% off and 85% right in sign). RPBE met it. Trends between faces are barely tested. No measured case had a halogen, a precursor or a large ligand, or was on Mo or a silicide.", "That check is of clean faces. Among spectators only two values were checked, water's binding among O on Ru and CO's barrier to burning among O on Rh (with 0.44 of a layer, against the measured 0.5), and the mean absolute error was 0.18 eV (20% of the mean size) in rev-vdW-DF2, 0.33 (37%) in r²SCAN+rVV10, 0.18 (21%) in optB88-vdW and 0.27 (30%) in RPBE. These are too few for a pass.", "A lower arrangement may exist. A fragment that is no step's reactant has seldom had such a start.", "Of 161 random states and tops on covered faces, a search twice as long from another seed found one lower by over 0.1 eV for 29 (18%), by 1.12 eV at most, and only a higher one for 25. It found one for 1 of the 2 that had none.", "In 14 random cases with no spin in the narrower cells, VASP's r²SCAN+rVV10 gave the saddles' heights over their two ends within 0.008 eV of this program's on average (1.0% of their mean size), and 0.04 eV at worst."], "outcome": "The top is a saddle that was converged on DFT's forces, with a negative curvature along its mode. DFT relaxations from its two sides gave the structures before and after it. Those could stop at 0.05 eV/Å, so either may be a shelf and no true minimum.", "top_above_the_reactants_eV": {"covered": {"rev-vdW-DF2": 0.69, "r²SCAN+rVV10": 0.87, "optB88-vdW": 0.64, "RPBE": 1.13, "range": "0.49 eV, 59% of their mean size (0.23 eV without RPBE)"}}, "top_above_the_free_molecule_eV": {"covered": {"rev-vdW-DF2": 0.19, "r²SCAN+rVV10": 0.35, "optB88-vdW": -0.04, "RPBE": 1.6, "range": "1.64 eV, 301% of their mean size (0.39 eV without RPBE)", "signs": "differ"}}, "top_above_the_products_eV": {"covered": {"rev-vdW-DF2": 1.07, "r²SCAN+rVV10": 1.68, "optB88-vdW": 0.79, "RPBE": 0.23, "range": "1.45 eV, 154% of their mean size (0.89 eV without RPBE)"}}, "reaction_energy_eV": {"covered": {"rev-vdW-DF2": -0.39, "r²SCAN+rVV10": -0.81, "optB88-vdW": -0.15, "RPBE": 0.89, "range": "1.70 eV, 304% of their mean size (0.66 eV without RPBE)", "signs": "differ, but only by RPBE's"}, "clean": {"rev-vdW-DF2": -1.51, "r²SCAN+rVV10": -2.09, "optB88-vdW": -1.13, "RPBE": -1.25}}, "rates": {"about": "By transition-state theory, at kT/h over the highest in free energy of the top and the two sides, with no tunnelling, diffusion or count of equivalent paths. Where two fragments meet, a constant is per site, and is to be multiplied by both coverages. The adsorbate's atoms vibrate harmonically on a rigid slab, with imaginary modes and those under 50 cm⁻¹ raised to that, which understates the entropy of what is loosely bound. They leave out the layer's own vibrations and the entropy of its arrangements.", "°C": [200, 300, 400], "forward": {"rev-vdW-DF2_zero_point_change_to_the_top_eV": -0.12, "rev-vdW-DF2_prefactor_over_the_top_at_300_°C_per_s": "9.6e+11", "log10_rate_constant_per_s": {"rev-vdW-DF2": [5.9, 7.0, 7.8], "r²SCAN+rVV10": [4.0, 5.4, 6.5], "optB88-vdW": [6.4, 7.4, 8.1], "RPBE": [1.3, 3.2, 4.3], "range": [5.1, 4.2, 3.8], "range_without_RPBE": [2.4, 2.0, 1.6]}}, "backward": {"rev-vdW-DF2_zero_point_change_to_the_top_eV": -0.11, "rev-vdW-DF2_prefactor_over_the_top_at_300_°C_per_s": "1.6e+14", "log10_rate_constant_per_s": {"rev-vdW-DF2": [3.8, 5.7, 7.0], "r²SCAN+rVV10": [-2.7, 0.4, 2.5], "optB88-vdW": [6.7, 8.1, 9.1], "RPBE": [12.7, 13.1, 13.1], "range": [15.4, 12.7, 10.6], "range_without_RPBE": [9.4, 7.7, 6.6]}}, "from_the_gas": {"about": "Of an ideal gas that is trapped at every collision, and then either leaves or takes this step, on 15 sites a nm². It assumes a free way to where the path begins, which may be a ready hole in the layer, so the real chance may be orders of magnitude lower.", "collisions_per_site_and_s_at_10_Pa": [8400.0, 7600.0, 7000.0], "log10_chance_per_collision_if_the_way_in_is_free": {"rev-vdW-DF2": [-6.1, -5.7, -5.4], "r²SCAN+rVV10": [-7.9, -7.2, -6.7], "optB88-vdW": [-3.6, -3.7, -3.7], "RPBE": [-21.1, -18.1, -16.2], "range": [17.5, 14.4, 12.5], "range_without_RPBE": [4.3, 3.5, 3.0]}}}, "in_rev-vdW-DF2": {"apart": {"Si3H8*": "it lies clear of the slab", "H*": "H to 1 Co and 1 Si", "SiH3SiHSiH3*": "Si to 1 Co and 2 Si"}, "along_the_path": {"before": {"eV_against_the_top_on_the_structures_mesh": -0.49, "parting_Si5–H7_Å": 1.5, "bonded": "it lies clear of the slab"}, "top": {"eV_against_the_top_on_the_structures_mesh": 0.0, "parting_Si5–H7_Å": 1.7, "bonded": "H to 1 Si"}, "after": {"eV_against_the_top_on_the_structures_mesh": -0.97, "parting_Si5–H7_Å": 3.7, "bonded": "Si to 1 Si; H to 1 Si"}}, "at_the_top": {"bonds_to_the_slab_Å": {"H7–Si(s)": [1.83]}, "own_bonds_Å": {"Si1–H2": 1.51, "Si1–H3": 1.5, "Si1–H4": 1.5, "Si1–Si5": 2.36, "Si5–H6": 1.51, "Si5–H7": 1.7, "Si5–Si8": 2.37, "Si8–H9": 1.5, "Si8–H10": 1.5, "Si8–H11": 1.51}, "bader_charge_e": -0.48, "bader_charges_e": {"Si1": 1.79, "Si5": 1.12, "Si8": 1.68}, "work_function_eV": {"the_layer_alone": 2.35, "with_it": 2.95}, "wavenumbers_cm-1": "371i 46 69 78 85 99 139 147 205 227 369 381 416 442 450 526 621 686 768 825 855 908 913 917 927 1008 2044 2048 2077 2084 2089 2093 2110", "to_the_nearest_spectators_Å": ["Si8–H(l) 2.89", "Si5–H(l) 2.96", "Si1–H(l) 3.02"], "structure_Å": "Si1 0.00 0.00 3.81; H2 -0.73 0.15 5.12; H3 1.30 -0.68 4.15; H4 -0.82 -0.96 2.99; Si5 0.38 2.02 2.65; H6 -1.04 2.39 2.28; H7 1.18 2.97 1.49; Si8 0.65 3.31 4.63; H9 1.67 2.72 5.57; H10 -0.62 3.44 5.42; H11 1.13 4.73 4.40; Si(s) 1.20 3.75 -0.16; H(l) -1.01 5.12 3.11; H(l) 3.20 2.05 3.55; H(l) 0.41 -2.85 2.90"}}, "notes": ["On the clean face's lowest proposed path DFT found no saddle, as it only falls towards the products, so there is no top to compare.", "Some of the clean face's values are from a cell of another width.", "In RPBE the reactant lies above the free molecule at this structure, so barriers and rates from that state mean little there."], "doubts": ["Some of these results are doubtful; see the notes after them."], "notes_on_the_results": {"doubts": ["SiH3SiHSiH3* on the clean face is 0.40 eV higher in rev-vdW-DF2 in the lowest pose found with no bond past the usual limit.", "In rev-vdW-DF2 1 of 6 starts of SiH3SiHSiH3* on the clean face didn't stay as they were. The lowest of those became SiH3SiHSiH2* + H*, 0.01 eV below the given state, which may be short-lived.", "The top, with the layer, moves an atom of the slab by about 0.78 Å, so it doesn't simply lie on the face as that was cut."]}, "run_times": ["a search for a fragment's layers with the learned potential PET-MAD (249 atoms): 7,604 s on 16 vCPUs (AMD EPYC).", "anneals by molecular dynamics, and relaxations with a learned potential, and not DFT (204 atoms): 134 s on one shared H100.", "relaxations with a learned potential, and not DFT (204 atoms): 2 s on one shared H100.", "rev-vdW-DF2 relaxation of a slab in our DFT code, 5 runs (204 atoms): 276 to 642 s each on 16 vCPUs (AMD EPYC).", "rev-vdW-DF2 single point on a slab in our DFT code, with a search for lower electronic states, 3 runs (204 to 215 atoms): 366 to 1,111 s each on 32 vCPUs (AMD EPYC, Intel Xeon).", "a search for a fragment's poses with the learned potential PET-MAD (155 atoms): 873 s on 16 vCPUs (AMD EPYC).", "a search for a step's saddles with the learned potential PET-MAD, 2 runs (155 to 215 atoms): 2,184 to 6,055 s each on 16 vCPUs (Intel Xeon).", "a search for a fragment's poses among spectators with the learned potential PET-MAD (215 atoms): 1,480 s on 16 vCPUs (AMD EPYC).", "rev-vdW-DF2 search for a saddle and its ends in our DFT code, with the learned potential PET-MAD choosing the steps (215 atoms): 3,492 s on 16 vCPUs (Intel Xeon).", "r²SCAN+rVV10 single point on a slab in our DFT code, with a search for lower electronic states, 2 runs (204 to 215 atoms): 314 to 634 s each on 32 vCPUs (Intel Xeon).", "optB88-vdW single point on a slab in our DFT code, with a search for lower electronic states, 2 runs (204 to 215 atoms): 89 to 161 s each on 32 vCPUs (Intel Xeon).", "RPBE single point on a slab in our DFT code, with a search for lower electronic states, 2 runs (204 to 215 atoms): 45 to 120 s each on 32 vCPUs (AMD EPYC, Intel Xeon).", "rev-vdW-DF2 single point on a slab in our DFT code, with a search for lower electronic states (204 atoms): 53 s on 16 vCPUs (AMD EPYC).", "rev-vdW-DF2 force constants of an adsorbate by finite differences in our DFT code, 2 runs (215 atoms): 1,124 to 2,159 s each on 16 vCPUs (AMD EPYC, Intel Xeon)."]}